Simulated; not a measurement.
{"formula": "CsFeS2", "space_group": "Immm", "property": "orbital make-up of the electronic states", "method": {"name": "r²SCAN+rVV10, with Löwdin's projections of the states", "program": "our DFT code", "known_error": "In our tests on 61 crystals, our DFT code and VASP agreed within 0.05 eV on a centre and 1 point on a share nine times in ten, but another choice of orbitals often changes a share by 10 to 60% of itself, and typically moves a centre by 0.1 eV, or by 0.3 for an early metal's d and 0.7 for a metal's p."}, "notes": ["Our DFT code projects the states on free atoms' orbitals, made orthogonal by Löwdin's method, and our own script averages over energy, so counts and shares are approximate.", "A shell's centre is the mean energy of the middle 80% of its filled states, over all its element's atoms, and its marks are the means around their 10% and 90% points. Its count includes its share of the bonds, so a formally empty shell has one too.", "Energies are from the valence-band top, and states are counted down to −12 eV, or −17 for Cs 5p and S 3p. A shell may have gaps between its marks, so its centre is a mean and needn't be a level. Weight in a distant band can pull a mark far out, and the centre too.", "The shares of the highest filled and the lowest empty state are means over any states that are degenerate with them. Those within 0.3 eV can differ, since a flatter band nearby can outweigh that state.", "The rest of the states lies in shells that aren't named, such as most elements' outer s, or in no orbital, as between the atoms. Most metals' empty p shells aren't projected on, so their neighbours' counts and shares take in part of that weight.", "The empty d shell of Cs isn't projected on, so the other atoms' shares take in part of that weight.", "These states are calculated without spin–orbit coupling, which would split Cs 5p.", "The remaining notes are on the crystal's structure and ground state.", "Without a U, the gap in r²SCAN+rVV10 of a compound with moments on an open d shell can be several times too narrow.", "r²SCAN+rVV10 can choose the wrong magnetic order, or give one to a crystal that really has none."], "values": {"filled_shells": {"Cs 5p": {"electrons_per_atom": 6.0, "centre_eV": -8.04, "lower_mark_eV": -8.4, "upper_mark_eV": -7.7}, "Fe 3d": {"electrons_per_atom": 6.3, "centre_eV": -3.56, "lower_mark_eV": -4.8, "upper_mark_eV": -1.1}, "S 3p": {"electrons_per_atom": 4.9, "centre_eV": -2.43, "lower_mark_eV": -4.5, "upper_mark_eV": -0.6}}, "shares_within_0.3_eV_of_the_valence_band_top_percent": {"S 3p": 79, "Fe 3d": 18, "the rest": 3}, "shares_within_0.3_eV_of_the_conduction_band_bottom_percent": {"Fe 3d": 78, "S 3p": 17, "the rest": 5}, "shares_of_the_highest_filled_state_percent": {"S 3p": 81, "Fe 3d": 16, "the rest": 2}, "shares_of_the_lowest_empty_state_percent": {"Fe 3d": 87, "S 3p": 8, "the rest": 4}}, "structure": {"cell": {"a": 5.436, "b": 7.103, "c": 11.737}, "sites": [["Cs", "4i", 0, 0, 0.3305], ["Fe", "4e", 0.2486, 0, 0], ["S", "4g", 0, 0.2485, 0], ["S", "4j", 0.5, 0, 0.1504]], "relaxed_in": "r²SCAN+rVV10", "starting_structure": "a measured one from the Crystallography Open Database"}, "ground_state": {"method": "r²SCAN+rVV10", "program": "our DFT code", "energy_above_hull_meV_per_atom": 0, "magnetic_order": "antiferromagnetic"}, "notes_on_the_results": {"notes": ["The highest energy at which Cs 5p holds most of the states is −7.80 eV, and the next band begins 2.45 eV above that."]}, "run_times": {"this_property": ["Our DFT code, r²SCAN+rVV10 single point with density of states (8 atoms, 5×5×5 k-mesh, 11×11×11 k-mesh for the density of states, spin-polarised): 53 s on 16 vCPUs (AMD EPYC)."]}}